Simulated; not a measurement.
{"material": "amorphous Zr₄₀Cu₃₅Al₁₅Ni₁₀", "nominal_atomic_percent": {"Al": 15, "Cu": 35, "Ni": 10, "Zr": 40}, "how_its_cells_were_made": "The learned potential PET-MAD-S 1.6 cooled 6 melts of about 100 atoms (starting temperature 2000 to 2300 K) at 22 to 26 K/ps, with its pressure corrected to DFT's, to 45% of their starting temperature, and then to 300 K in a few ps. VASP, in r²SCAN at one k-point, without spin, then relaxed each glass's atoms and volume at 0 K. So fast a quench leaves more disorder than a real glass has, and the composition may really crystallise or unmix.", "cell": "Number 3 of 6. One cell's values scatter about the glass's.", "atoms_in_the_cell": {"Al": 15, "Cu": 35, "Ni": 10, "Zr": 40}, "structure": {"method": "A learned potential's quench, relaxed in r²SCAN by VASP.", "cubic_cell_side_angstrom": 11.871, "positions_angstrom": {"Al": [[3.38, 1.72, 2.4], [1.93, 7.05, 1.48], [1.94, 6.11, 4.26], [2.59, 3.17, 4.46], [6.42, 3.25, 6.11], [11.13, 6.61, 2.32], [7.17, 11.63, 0.94], [7.55, 4.19, 1.87], [5.16, 2.42, 10.3], [5.26, 9.39, 5.72], [6.28, 7.95, 1.69], [7.07, 6.37, 10.05], [11.68, 10.87, 1.29], [10.3, 10.9, 3.79], [1.37, 1.58, 6.11]], "Cu": [[2.05, 7.76, 10.84], [2.68, 10.19, 10.68], [7.74, 4.23, 8.15], [5.54, 7.48, 8.55], [10.81, 0.24, 9.08], [0.82, 3.35, 11.56], [9.57, 0.3, 1.9], [1.92, 9.41, 0.93], [6.37, 4.57, 4.02], [9.87, 7.35, 6.47], [1.24, 10.26, 6.89], [2.3, 11.22, 2.43], [6.1, 9.81, 7.95], [0.28, 10.86, 10.73], [8.31, 1.97, 0.78], [0.84, 11.27, 4.7], [5.43, 3.05, 1.85], [6.56, 5.89, 0.55], [11.28, 6.32, 4.71], [4.93, 4.58, 11.36], [10.51, 4.14, 10.78], [11.42, 5.3, 7.06], [8.53, 11.85, 5.21], [11.06, 9.53, 5.81], [7.94, 8.14, 8.32], [5.1, 1.12, 0.45], [8.71, 3.82, 4.21], [4.92, 2.24, 4.35], [4.42, 4.42, 5.54], [9.28, 5.04, 6.15], [2.58, 5.38, 11.61], [6.68, 2.0, 8.38], [0.93, 9.04, 9.19], [5.99, 7.42, 4.19], [10.0, 8.39, 4.05]], "Ni": [[9.98, 1.62, 4.12], [0.06, 5.69, 0.26], [3.31, 3.11, 0.46], [3.87, 11.17, 7.22], [5.27, 0.18, 2.79], [7.21, 0.85, 10.62], [9.09, 8.22, 10.5], [9.2, 2.13, 9.32], [2.86, 9.16, 5.56], [3.11, 6.39, 8.95]], "Zr": [[9.2, 6.22, 0.24], [1.69, 0.15, 8.69], [3.76, 8.66, 3.19], [10.85, 0.22, 6.45], [3.92, 6.94, 6.21], [2.21, 0.76, 11.82], [6.19, 0.26, 6.11], [1.45, 4.21, 2.03], [8.23, 9.34, 5.96], [6.93, 6.24, 6.37], [3.99, 1.99, 7.31], [4.96, 11.59, 9.7], [0.41, 1.36, 2.9], [0.73, 8.96, 3.48], [7.44, 1.64, 3.35], [11.43, 8.32, 11.63], [9.59, 5.92, 8.86], [2.63, 3.36, 9.75], [5.04, 4.77, 8.46], [4.58, 10.31, 0.81], [10.28, 3.67, 1.96], [4.42, 5.51, 2.48], [0.7, 5.83, 9.58], [2.07, 4.55, 6.99], [8.19, 11.54, 8.41], [4.48, 7.31, 11.37], [9.15, 9.14, 1.62], [11.66, 2.82, 8.38], [8.42, 6.45, 3.44], [3.42, 8.99, 8.45], [8.99, 2.43, 6.66], [10.87, 1.56, 11.51], [6.88, 10.17, 3.42], [10.39, 9.31, 8.47], [7.71, 3.64, 10.8], [3.46, 11.68, 4.74], [6.88, 9.33, 10.76], [9.43, 10.98, 11.09], [11.47, 3.64, 4.9], [0.9, 7.57, 6.71]]}}, "density": {"method": "The volume that VASP's r²SCAN gave after the learned potential's quench.", "known_error": "Against 31 measured amorphous metals it was 3% high on average, and its root-mean-square error in a change was 9%.", "g_per_cm3": 6.81}, "resistivity": {"method": "Calculated by the Kubo–Greenwood formula, in r²SCAN without spin, by our plane-wave PAW DFT code, at 500 eV on a shifted 3×3×3 mesh. The formula's delta function is broadened to a half-width of 0.1 eV at 1/e of its height. The conductivity is averaged over the axes. The structure is VASP's relaxed one, with no thermal motion, so the temperature enters only by the Fermi function. Spin–orbit coupling, localisation beyond the cell, and a real sample's impurities, voids and surfaces are left out.", "known_error": "It narrowly missed our bar on 93 measured amorphous metals with under 40% of Mn, Fe and Co. It was about 10% low on average, and the root-mean-square error of the logarithm was 26% (32% among films), against 53% for one constant. By a split made afterwards, the 71 that are based on transition metals give 21% against 28%, with 83% of clearly different pairs in the right order, where our bar is 85%. All ten that measure over 300 µΩ cm came out at 0.4 to 0.7 of that. Only one of the 93 held nitrogen, and none was a boride or phosphide of an early transition metal.", "cautions": ["Some of these results are doubtful; see the notes after them."], "at_300_k_microohm_cm": 189.0, "at_other_broadenings_microohm_cm": {"0.05 eV": 197.0, "0.2 eV": 177.0, "0.4 eV": 171.0}, "notes_on_the_results": {"cautions": ["In this cell, the program found no broadening at which the conductivity is level at 300 K.", "Among the checked alloys that were calculated at 100 to 200 µΩ cm, one constant did as well as this method (22%), so a small difference from another such alloy may not be real."]}}, "density_of_states": {"method": "Our sums over the same levels, in r²SCAN without spin, by our plane-wave PAW DFT code, each broadened by exp(−x²/s²) with s = 0.15 eV, and counting both spins.", "known_error": "It wasn't checked against measurements. A measured Sommerfeld coefficient is larger than the bare one, by the electrons' coupling to vibrations and spins.", "at_the_fermi_level_per_ev_and_atom": 0.71}, "run_times": ["r²SCAN ground state and Kubo–Greenwood sums in our DFT code (100 atoms): 268 s on 16 vCPUs (AMD EPYC)."]}